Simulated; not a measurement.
{"formula": "Y3Rh8Zn", "space_group": "R3m", "property": "orbital make-up of the electronic states", "method": {"name": "r²SCAN, with Löwdin's projections of the states", "program": "our DFT code", "known_error": "In our tests on 61 crystals, our DFT code and VASP agreed within 0.05 eV on a centre and 1 point on a share nine times in ten, but another choice of orbitals often changes a share by 10 to 60% of itself, and typically moves a centre by 0.1 eV, or by 0.3 for an early metal's d and 0.7 for a metal's p."}, "notes": ["Our DFT code projects the states on free atoms' orbitals, made orthogonal by Löwdin's method, and our own script averages over energy, so counts and shares are approximate.", "A shell's centre is the mean energy of the middle 80% of its filled states, over all its element's atoms, and its marks are the means around their 10% and 90% points. Its count includes its share of the bonds, so a formally empty shell has one too.", "In our tests against measurement (in arXiv:1505.05245 and arXiv:2007.11150), r²SCAN put the d states of Zn and Cd 1.6 to 3.2 eV too high.", "Energies are from the Fermi level, and states are counted down to −12 eV, or −17 for Y 4d and Zn 3d. A shell may have gaps between its marks, so its centre is a mean and needn't be a level. Weight in a distant band can pull a mark far out, and the centre too.", "Densities of states are of both spins, and are converged to about 5%, except beside narrow peaks and in dips. Those at the Fermi level are averaged over about 0.1 eV, so beside a steep edge they take in its tail.", "The rest of the states lies in shells that aren't named, such as most elements' outer s, or in no orbital, as between the atoms. Most metals' empty p shells aren't projected on, so their neighbours' counts and shares take in part of that weight.", "The d shell of Y is wide enough to take in part of the neighbours' states, so its weight in the filled states and at the Fermi level can be too high."], "structure": {"cell": {"a": 5.251, "c": 25.664}, "sites": [["Y", "3a", 0, 0, 0], ["Y", "3a", 0, 0, 0.1291], ["Y", "3a", 0, 0, 0.5132], ["Rh", "3a", 0, 0, 0.3165], ["Rh", "3a", 0, 0, 0.8168], ["Rh", "9b", 0.1669, 0.8331, 0.3994], ["Rh", "9b", 0.167, 0.833, 0.9014], ["Zn", "3a", 0, 0, 0.6383]], "relaxed_in": "r²SCAN", "starting_structure": "a calculated one from the Alexandria database"}, "values": {"filled_shells": {"Y 4d": {"electrons_per_atom": 2.0, "centre_eV": -2.55, "lower_mark_eV": -4.5, "upper_mark_eV": -0.8}, "Rh 4d": {"electrons_per_atom": 8.3, "centre_eV": -2.54, "lower_mark_eV": -4.5, "upper_mark_eV": -0.6}, "Zn 3d": {"electrons_per_atom": 10.0, "centre_eV": -7.26, "lower_mark_eV": -7.3, "upper_mark_eV": -7.2}}, "states_at_the_fermi_level_per_eV_per_atom": 0.66, "mean_states_per_eV_per_atom_in_ranges_from_the_fermi_level": {"−1.5 to 0 eV": 1.25, "−0.3 to 0 eV": 0.89, "0 to 0.3 eV": 0.77, "0 to 1.5 eV": 0.6}, "shares_at_the_fermi_level_percent": {"Rh 4d": 75, "Y 4d": 15, "the rest": 10}, "states_at_the_fermi_level_per_eV_per_atom_of_its_element": {"Y 4d": 0.4, "Rh 4d": 0.75, "Zn 3d": 0.004}}, "ground_state": {"method": "r²SCAN", "program": "our DFT code", "energy_above_hull_meV_per_atom": 62, "magnetic_order": "none"}, "notes_on_the_results": {"notes": ["Within 1.5 eV of the Fermi level the density of states, per eV and atom and averaged over about 0.1 eV, is highest (2.06) at −0.85 eV. Within 1.5 eV of the Fermi level it is lowest (0.31) at +1.45 eV."]}, "run_times": {"this_property": ["Our DFT code, r²SCAN single point with density of states (12 atoms, 8×8×8 k-mesh, 15×15×15 k-mesh for the density of states): 67 s on 16 vCPUs (AMD EPYC)."]}}